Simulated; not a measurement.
{"formula": "PbSiO3", "space_group": "P2/c", "property": "relaxed structure and ground state", "method": {"name": "HSEsol", "program": "dft", "in_general": "The crystal is relaxed with density functional theory in a plane-wave PAW code, using HSEsol, a hybrid of PBEsol with a quarter of exact exchange at short range, with spin. DFT starts from a learned potential's guess (PET-MAD or PET-OMat) where that lies near the starting structure, and from the starting structure too where the guess goes far. A few collinear magnetic orders are tried wherever a moment survives, and the relaxation keeps the starting symmetry unless such an order lowers it. All this is at 0 K, for perfectly ordered crystals, without zero-point energy, spin–orbit coupling, a Hubbard U or long-range dispersion forces. Here r²SCAN relaxes each crystal first and searches its magnetic orders. HSEsol then relaxes it again on a coarser k-mesh, and its energy is corrected to the usual mesh by the change that r²SCAN shows between the two. In HSE06, where we tested it, that leaves an error of about 2 meV per atom in an insulator, and up to 20 in a metal. Where both functionals give a crystal no moments and a gap of over 0.15 eV, and r²SCAN shows that the coarser mesh displaces its structure, that is corrected in the same way.", "caveats": ["Spin–orbit coupling, which is left out, may narrow this gap. In our tests on 186 insulators with lead, pooled over methods from PBE and r²SCAN to hybrids and G₀W₀, it took 0.3 eV off the gap in the median, and up to 1.4.", "HSEsol keeps HSE06's screening length, which HSE06's authors chose partly by its agreement with 13 solids' measured band gaps, and this crystal may have been among them."]}, "values": {"volume_Å3_per_atom": 14.7, "density_g_per_cm3": 6.4, "formation_energy_eV_per_atom": -2.281, "band_gap_eV": 4.16, "least_direct_gap_eV": 4.2, "magnetic_order": "none"}, "structure": {"cell": {"a": 11.194, "b": 7.014, "c": 12.943, "beta": 119.8}, "sites": [["Pb", "4g", 0.1273, 0.4448, 0.1749], ["Pb", "4g", 0.2022, 0.1911, 0.9005], ["Pb", "4g", 0.4344, 0.1194, 0.3443], ["Si", "4g", 0.139, 0.0941, 0.6074], ["Si", "4g", 0.2494, 0.3212, 0.4611], ["Si", "4g", 0.4628, 0.3715, 0.8457], ["O", "2a", 0, 0, 0], ["O", "2f", 0.5, 0.7267, 0.25], ["O", "4g", 0.1033, 0.2156, 0.6959], ["O", "4g", 0.1413, 0.4595, 0.3563], ["O", "4g", 0.1837, 0.2614, 0.5443], ["O", "4g", 0.2478, 0.0736, 0.1678], ["O", "4g", 0.2813, 0.1334, 0.4081], ["O", "4g", 0.3609, 0.4501, 0.2887], ["O", "4g", 0.3888, 0.4441, 0.544], ["O", "4g", 0.4002, 0.2058, 0.8911]], "relaxed_in": "HSEsol", "starting_structure": "a measured one from the Crystallography Open Database", "before_relaxation": {"space_group": "P2/c", "cell": {"a": 11.23, "b": 7.08, "c": 12.951, "beta": 119.57}, "sites": [["Pb", "4g", 0.1292, 0.4333, 0.1739], ["Pb", "4g", 0.199, 0.1959, 0.9001], ["Pb", "4g", 0.4373, 0.1143, 0.3469], ["Si", "4g", 0.1378, 0.093, 0.6086], ["Si", "4g", 0.2494, 0.3176, 0.4616], ["Si", "4g", 0.4641, 0.3746, 0.8461], ["O", "2a", 0, 0, 0], ["O", "2f", 0.5, 0.7249, 0.25], ["O", "4g", 0.1005, 0.2065, 0.6964], ["O", "4g", 0.1399, 0.4503, 0.3538], ["O", "4g", 0.1842, 0.2542, 0.5424], ["O", "4g", 0.2501, 0.0735, 0.171], ["O", "4g", 0.289, 0.1272, 0.4159], ["O", "4g", 0.3626, 0.4442, 0.2868], ["O", "4g", 0.3838, 0.4403, 0.5419], ["O", "4g", 0.3999, 0.2125, 0.8929]]}}, "measured": ["Measured at an unlisted temperature: a = 11.230 Å, b = 7.080 Å, c = 12.951 Å and β = 119.57° (Boucher and Peacor, Zeitschrift für Kristallographie 126, 98, 1968; COD 9008141). The relaxed volume is 1.5% smaller. In the measured cell, the relaxed fractional coordinates put every atom within 0.11 Å of its measured place."], "notes_on_the_results": {"notes": ["Relaxed PbSiO₃: space group P2/c, 60 atoms in the primitive cell, 14.70 Å³ per atom, 6.40 g/cm³", "Neighbours: Pb1 has 6 O (3 at 2.28 to 2.43 and 3 at 2.83 to 2.95 Å) [2 more O at 3.42 to 3.47 Å]. Pb2 has 5 O (4 at 2.28 to 2.53 and 1 at 3.01 Å) [1 more O at 3.24 Å]. Pb3 has 4 O at 2.22 to 2.45 Å [PbO₄, all to one side, with angles of 73 to 153°]. Si1, Si2 and Si3 have 4 O at 1.59 to 1.64 Å [SiO₄ tetrahedron, angles 103 to 116°]. O1 has 2 Si at 1.62 Å (180° apart). O2 and O9 have 2 Si at 1.63 to 1.64 Å (129 to 130° apart). O3 has 1 Si at 1.63 Å and 3 Pb (1 at 2.31, 1 at 2.43 and 1 at 3.01 Å). O4 has 1 Si at 1.62 Å and 3 Pb (1 at 2.28, 1 at 2.53 and 1 at 2.83 Å). O5 has 2 Si at 1.63 and 1.64 Å (149° apart) and 1 Pb at 2.93 Å. O6 has 1 Si at 1.59 Å and 2 Pb at 2.22 and 2.95 Å. O7, O8 and O10 have 1 Si at 1.60 to 1.61 Å and 2 Pb at 2.24 to 2.45 Å. The shortest Si–Si distance is 2.96 Å, Pb–Si 3.36 Å and Pb–Pb 3.42 Å.", "Formation energy: −2.281 eV per atom, from fcc Pb (space group Fm-3m), Si (space group Fd-3m) and O₂ molecules.", "Magnetism: no moments.", "r²SCAN had relaxed the crystal to 14.97 Å³ per atom.", "Band gap (HSEsol): 4.16 eV, indirect, from the zone-boundary point k = (0.5, 0.5, 0) to the zone-boundary point k = (0, 0.5, 0). The least direct gap is 4.20 eV, at the zone-boundary point k = (0, 0.5, 0). Spin–orbit coupling, which is left out, may narrow this gap. In our tests on 186 insulators with lead, pooled over methods from PBE and r²SCAN to hybrids and G₀W₀, it took 0.3 eV off the gap in the median, and up to 1.4. On this structure r²SCAN's gap is 3.53 eV, and its least direct gap is 3.57 eV. Here k is in the reciprocal axes of the conventional cell."]}, "run_times": {"this_calculation": ["The learned potential PET-MAD, first guess at the structure, which DFT may not use (60 atoms): 14 s on 4 vCPUs (Intel Xeon).", "r²SCAN single point, 4 runs (60 atoms): from 13 s (9 k-points) to 63 s (48 k-points) on 16 vCPUs, summing to 2.5 min.", "r²SCAN relaxation (60 atoms, 12 k-points, 6 steps): 63 s on 16 vCPUs (Intel Xeon).", "HSEsol relaxation (60 atoms, 9 k-points, 9 steps): 24 min on 32 vCPUs (Intel Xeon).", "r²SCAN single point with band energies, 2 runs (60 atoms, 12 k-points): 36 s (bands at 43 k-points) and 44 s (bands at 50 k-points) on 16 vCPUs.", "HSEsol single point with band energies (60 atoms, 9 k-points, bands at 3 k-points): 4.0 min on 32 vCPUs (Intel Xeon).", "Together these used 16 vCPU-hours."]}}